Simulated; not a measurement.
{"formula": "C14H8CuN4S2", "space_group": "C2/c", "property": "magnetic ground state among collinear orders", "method": {"name": "r²SCAN+rVV10", "program": "dft", "known_error": "On insulators without a U in our tests, it told rightly whether a magnet has a net moment or is an antiferromagnet in 124 of 135, missed measured ordered moments by 0.4 μB on average, and gave an order to 9 of 22 that really have none. Its competing phases and elements may have used any of our builds. Put on one zero, their energies agreed within 0.13 meV per atom in nine of ten, but about one magnetic run in fifty ended in another state."}, "notes": ["The moments are spins alone, and a site's is that within a sphere whose radius is about 0.4 of its atom's shortest bond.", "A label such as N1 counts that element's sites, in the structure's order.", "Without a U, the gap in r²SCAN+rVV10 of a compound with moments on an open d shell can be several times too narrow."], "caution": "Some of these results are doubtful; see the notes after them.", "structure": {"cell": {"a": 13.814, "b": 10.087, "c": 10.305, "beta": 113.07}, "sites": [["Cu", "4e", 0, 0.1167, 0.25], ["C", "8f", 0.0363, 0.3698, 0.7206], ["C", "8f", 0.0375, 0.388, 0.2186], ["C", "8f", 0.0752, 0.4911, 0.6881], ["C", "8f", 0.1118, 0.0639, 0.6129], ["C", "8f", 0.1393, 0.2648, 0.1318], ["C", "8f", 0.1489, 0.5021, 0.1253], ["C", "8f", 0.1805, 0.38, 0.0974], ["N", "8f", 0.0705, 0.0141, 0.6808], ["N", "8f", 0.0693, 0.2685, 0.1904], ["H", "8f", 0.0653, 0.2771, 0.6966], ["H", "8f", 0.1629, 0.1672, 0.1113], ["H", "8f", 0.1796, 0.4071, 0.5995], ["H", "8f", 0.2382, 0.3726, 0.0506], ["S", "8f", 0.1714, 0.135, 0.524]], "relaxed_in": "r²SCAN+rVV10", "starting_structure": "a measured one from the Crystallography Open Database"}, "values": {"magnetic_order": "ferromagnetic", "kind_of_order_is_decided_in_this_method": false, "net_moment_μB_per_formula_unit": 1.0, "magnetisation_T": 0.035, "site_moments_μB": {"Cu": 0.68, "N1": 0.03, "N2": 0.06}, "list_of_orders": [{"order": "spins opposed in none of the Cu–Cu pairs at 5.67 Å and all at 7.32 Å", "energy_meV_per_magnetic_atom": 0.0}, {"order": "spins opposed in none of the Cu–Cu pairs at 5.67 Å and half at 7.32 Å", "energy_meV_per_magnetic_atom": 0.0}, {"order": "parallel spins", "energy_meV_per_magnetic_atom": 0}, {"order": "spins opposed in half of the Cu–Cu pairs at 5.67 Å and all at 7.32 Å", "energy_meV_per_magnetic_atom": 0.2}, {"order": "spins opposed in all of the Cu–Cu pairs at 5.67 Å and half at 7.32 Å", "energy_meV_per_magnetic_atom": 0.3}]}, "ground_state": {"method": "r²SCAN+rVV10", "program": "dft", "energy_above_hull_meV_per_atom": 228}, "notes_on_the_results": {"notes": ["By their coarse meshes of k-points, the list's energies can be several meV off.", "The lowest orders that were compared lie within 1 meV per magnetic atom of each other, so in this method the crystal would order only below about 10 K, if at all, unless other pairs of spins couple more strongly.", "The magnetic order is undecided, since the lowest states are too close to rank with confidence. One of them has opposed spins and no net moment, and the values are for another.", "This is the lowest state found from ten collinear starts. The list's distances and energies, per Cu, are from rougher runs with fewer k-points, on the structure relaxed from parallel spins. With the full k-points, and relaxed only where that promised a gain, the best other state lies within 0.1 meV per Cu of it. The gap depends on the order: in r²SCAN+rVV10 and on the same k-points, another state, with opposed spins and no net moment, has a gap that is 0.06 eV wider. The list leaves out further states, from +0.2 up."]}}